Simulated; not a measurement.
{"formula": "Hf5FeZn4", "space_group": "P4/mmm", "property": "plasma frequency and Fermi velocity", "method": {"name": "r²SCAN", "program": "The DFT code and BoltzTraP2 26.3.1", "known_error": "In our tests on 28 metals, its plasma frequencies missed the measured ones by 13% in the median and were mostly too high, most of all in the magnets Fe and FeSn, at 1.7 and 2.6 times the measured."}, "notes": ["BoltzTraP2 interpolated the bands from 304 irreducible k-points. The sums over the Fermi surface are at 300 K, without spin–orbit coupling. The plasma frequency is Drude's, unscreened. All electrons are taken to have one mean free path λ, which isn't calculated. Correlations that make electrons heavier are left out.", "These are the figures of the magnetic order that is given, and can change much with that order.", "The remaining notes are on the crystal's structure and ground state.", "r²SCAN puts the magnetic metals Cr, Fe and Co too low in energy beside many of their compounds, so one that has been made can seem unstable, most of all where that element is among its competing phases.", "r²SCAN can give a metal moments that are too large, or that the real one lacks, and can choose the wrong order."], "caution": "The crystal's structure or ground state is in some doubt; see the notes after the results.", "structure": {"cell": {"a": 3.254, "c": 16.353}, "sites": [["Hf", "1a", 0, 0, 0], ["Hf", "2g", 0, 0, 0.2028], ["Hf", "2g", 0, 0, 0.4077], ["Fe", "1d", 0.5, 0.5, 0.5], ["Zn", "2h", 0.5, 0.5, 0.1011], ["Zn", "2h", 0.5, 0.5, 0.3044]], "relaxed_in": "r²SCAN", "starting_structure": "a calculated one from the Alexandria database"}, "values": {"plasma_frequency_eV": 2.66, "rms_fermi_velocity_1e5_m_per_s": 3.49, "resistivity_times_mean_free_path_1e-16_ohm_m2": 26.8, "lowest_plasma_frequency_eV": 1.61, "highest_plasma_frequency_eV": 3.05, "resistivity_times_mean_free_path_along_best_axis_1e-16_ohm_m2": 21.4, "resistivity_times_mean_free_path_along_worst_axis_1e-16_ohm_m2": 53.8, "spin_polarisation_of_current_percent": 16}, "ground_state": {"method": "r²SCAN", "program": "dft", "energy_above_hull_meV_per_atom": 15, "magnetic_order": "ferromagnetic", "kind_of_order_is_decided_in_this_method": false}, "notes_on_the_results": {"notes": ["The plasma frequency is 3.05 eV in the ab plane and 1.61 along c, with a root mean square of 2.66.", "The resistivity times λ is 21.4 × 10⁻¹⁶ Ω m² in the ab plane and 53.8 along c, with a harmonic mean of 26.8.", "The mean plasma frequency is 2.02 eV for the majority spin and 1.72 eV for the minority spin, which add in squares. In these sums the two spins have 0.20 and 0.19 states per eV and atom, with root-mean-square velocities of 3.69 and 3.26 × 10⁵ m/s. With one relaxation time, the current's spin polarisation is 16%, in favour of the majority spin.", "The remaining notes are on the crystal's structure and ground state.", "The magnetic order is undecided, since the lowest states are too close to rank with confidence."]}, "run_times": {"this_property": ["r²SCAN single point with band energies, 5 runs (10 atoms, 484 k-points, spin-polarised): from 28 s (bands at 56 k-points) to 2.0 min (bands at 320 k-points) on 16 vCPUs (Intel Xeon), summing to 5.3 min.", "BoltzTraP2, band interpolation and Boltzmann transport, 3 runs (10 atoms, 14 bands): from 3 s (56 irreducible k-points) to 4 s (304 irreducible k-points) on 4 vCPUs (Intel Xeon), summing to 11 s.", "Together these used 85 vCPU-minutes."]}}